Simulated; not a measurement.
{"formula": "CaRhGa4", "space_group": "Pmma", "property": "optical response and colour of a metal", "method": {"name": "r²SCAN", "program": "dft", "known_error": "In our tests on 21 metals, its reflectance near 633 nm missed the measured one by 4 percentage points in the median, but by 19 to 28 in copper, TiN and AuAl₂, and in an earlier test by 38 in VN."}, "notes": ["The spectrum is that of independent particles, without local fields or spin–orbit coupling. The free electrons' damping isn't calculated, but taken as 0.1 eV. The transitions between bands are smeared by 0.1 eV, and their lifetimes, which would smooth peaks and dips, are left out.", "A reflectance is a flat surface's at normal incidence, and the colour is that of its mirror reflection in daylight. They and ε are means over polarisations. The film is free-standing and has that mean ε, and the sunlight is AM1.5G. The sphere is far smaller than the wavelength, and a value for a range is a mean over photon energy.", "The lowest plasmon is taken as the first energy at which ε₁ rises through zero with an ε₂ under 2, or under 5 if that zero is sharp. The strongest peak of energy loss can lie far higher. Over 8 eV ε₁ often grazes zero, so the plasmon can be many eV wide, and another zero could have counted. Its energy hasn't been tested against measurement."], "structure": {"cell": {"a": 7.861, "b": 3.99, "c": 6.909}, "sites": [["Ca", "2e", 0.25, 0, 0.3833], ["Rh", "2e", 0.25, 0, 0.8093], ["Ga", "2a", 0, 0, 0], ["Ga", "2f", 0.25, 0.5, 0.0584], ["Ga", "4j", 0.0612, 0.5, 0.6888]], "relaxed_in": "r²SCAN", "starting_structure": "a calculated one from the Alexandria database"}, "values": {"unscreened_plasma_energy_of_free_electrons_eV": 3.97, "least_unscreened_plasma_energy_over_polarisations_eV": 3.53, "polarisation_of_plasmon_and_onset": "along b", "lowest_plasmon_eV": 14.33, "interband_onset_eV": null, "reflectance_percent": {"450 nm": 63, "550 nm": 61, "633 nm": 60, "650 nm": 60}, "permittivity_at_633_nm": {"ε1": 5.7, "ε2": 35}, "interband_ε2": {"0.5 eV": 36, "0.75 eV": 22, "1 eV": 16, "1.25 eV": 18, "1.5 eV": 24, "2 eV": 34, "3 eV": 15, "5 eV": 7.9}, "colour_CIELAB": {"L*": 82, "a*": -1, "b*": -1, "C*": 2}, "sunlight_absorbed_by_an_opaque_piece_percent": 43, "daylight_through_a_10_nm_film_percent": 13, "width_of_hyperbolic_range_eV": 0.0, "absorption_of_a_small_sphere_in_water_um2_per_um3": {"400 to 700 nm": 11, "700 to 1350 nm": 4.0}, "mean_interband_ε2_from_800_to_2500_nm": 21}, "ground_state": {"method": "r²SCAN", "program": "dft", "energy_above_hull_meV_per_atom": 38, "magnetic_order": "none"}, "notes_on_the_results": {"notes": ["The free electrons' plasma energy is 3.97 eV (3.5 along a, 4.7 along b and 3.5 along c). The plasmon is given for light polarised along b, where the crystal conducts best. That polarisation's ε₁ first rises through zero at 1.09 eV, but with an ε₂ of 13 that is too damped to count as a plasmon. The lowest zero that is sharp, or has little loss, is the plasmon at 14.33 eV.", "Up to 8 eV, the mean ε₂ of the transitions between bands has a local peak of 38 at 1.9 eV. For light polarised along b, the ε₂ of the transitions between bands is already over 1 at 0.3 eV, the lowest energy that is looked at, so no onset is given. A clear window, in which it stays under 1 just above the plasmon, is looked for only where the plasmon lies under 5 eV.", "At 633 nm, depending on the polarisation, it reflects 64% along a, 54% along b and 61% along c, a contrast of 10 points.", "The absorption of a small sphere of it in water has no strong, clear peak between 0.5 and 5 eV, but rises to 66 μm² per μm³ by 5 eV. The sphere's plasmon needs ε₁ near −3.5 and a small ε₂.", "From 0.62 eV to 1.09 eV, ε₁ is negative for one polarisation and positive for another, and that is the widest of several such stretches. But to count as hyperbolic it has to be larger in size than ε₂ in both, and no such range is 0.05 eV wide. Within that stretch it comes nearest at 0.89 eV, where ε is −0.12 + 20i along a, −13 + 19i along b and 14 + 21i along c."]}, "run_times": {"this_property": ["r²SCAN single point with independent-particle optics (12 atoms, 280 k-points, 140-point k-mesh for the optics, 164 bands, k·p interpolation between the k-points): 2.2 min on 4 vCPUs (AMD EPYC)."]}}